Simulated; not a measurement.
{"formula": "Ni2VGa", "space_group": "Fm-3m", "property": "phonon-limited electrical resistivity", "method": {"name": "An attempt at harmonic phonons and their coupling to the electrons by linear response in r²SCAN, without spin–orbit coupling", "program": "dft", "known_error": "In our tests, several metals that have been made had an imaginary phonon in PBEsol, and of the 48 that didn't, three had one in r²SCAN."}, "structure": {"cell": {"a": 5.741}, "sites": [["Ni", "8c", 0.25, 0.25, 0.25], ["V", "4a", 0, 0, 0], ["Ga", "4b", 0.5, 0.5, 0.5]], "relaxed_in": "r²SCAN", "starting_structure": "a measured one from the Crystallography Open Database"}, "values": {"resistivity_300K_microohm_cm": null}, "ground_state": {"method": "r²SCAN", "program": "dft", "energy_above_hull_meV_per_atom": 15, "magnetic_order": "none"}, "notes_on_the_results": {"notes": ["No value is given. In r²SCAN it has an imaginary harmonic phonon, of 5.3i meV at q = (0.67, 0.67, 0) in the reciprocal axes of the cell that is given. The crystal may distort, or be held by its atoms' own motion, or the functional may be wrong. In that phonon, Ni has 73% of the atoms' mean square displacement and Ga 20%. Of the mean square motion between Ni and its nearest neighbours (V and Ga), 6% is along the bonds and the rest across them."]}, "run_times": {"this_property": ["r²SCAN single point (4 atoms, 6×6×6 k-mesh): 4 s on 4 vCPUs (Intel Xeon).", "r²SCAN relaxation, 2 runs (4 atoms): 6 s (9×9×9 k-mesh, 3 steps) and 18 s (16×16×16 k-mesh, 2 steps) on 4 vCPUs (Intel Xeon).", "r²SCAN DFPT electron–phonon coupling with its ground state, Boltzmann resistivity and Eliashberg equations, stopped early after an imaginary phonon (4 atoms, 9×9×9 k-mesh, 3×3×3 q-mesh): 35 s on 16 vCPUs (AMD EPYC).", "Together these used 11 vCPU-minutes."]}}